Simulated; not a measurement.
{"formula": "Ca3SeS2", "space_group": "P-3m1", "property": "point defect", "of": {"defect": "interstitial Ca"}, "method": {"name": "r²SCAN supercell at one k-point, searched from several starting structures in PBEsol, corrected for its size, and set against HSE06's band edges", "program": "VASP 6.6.1, with our DFT code for the band edges and the permittivity, and pydefect 0.10.1 for the correction"}, "notes": ["Charges from +2 to 0 were calculated, in a supercell of 54 atoms whose images lie 12.2 Å apart. There, at one mean-value k-point, away from Γ, VASP relaxed six defect structures with PBEsol, and then, with r²SCAN, the best at each charge that the defect held. A relaxation stops, often at its first step in the second functional, once it is predicted to gain under 4 meV more in the first or 8 meV in the second, and that gain is counted. One that runs out of steps may have up to 50 meV left. The size correction (after Kumagai and Oba) uses a static permittivity of 10.9 to 11.0 by axis.", "Only its likeliest places were calculated, so a lower one may have been missed. Only the nearest neighbours are listed, so longer bonds may be left out. HSE06 often makes so wide a gap too narrow, by a few tenths of an eV or, in the widest, by over 2 eV, so levels may lie further from one edge or both than is given, and one just inside the true gap may be missed. The edges' error also passes into the formation energies of charged states, and of those with a shallow or localised carrier.", "The remaining notes are on the crystal's structure and ground state.", "The gap in r²SCAN is typically 20 to 30% too narrow, by our tests."], "caution": "Some of these results are doubtful; see the notes after them.", "values": {"host_band_gap_eV": 3.11, "stable_charges": [2, 1, 0], "further_charges_may_be_stable": true, "transition_levels": [{"charges": "+2/+1", "above_valence_band_eV": 2.92, "below_conduction_band_eV": 0.19, "kind": "shallow donor"}, {"charges": "+1/0", "above_valence_band_eV": 3.06, "below_conduction_band_eV": 0.05, "kind": "shallow donor"}], "formation_energy_with_fermi_level_at_valence_band_top_eV": {"+2": -0.98, "+1": 1.94, "0": 5.0}, "formation_energy_with_fermi_level_in_mid_gap_eV": 2.12, "growth_for_these_energies": {"favours_the_defect": "most", "chemical_potentials_from_elements_at_0_K_eV": {"Ca": 0.0}, "in_equilibrium_with": ["the phases into which the crystal would decompose, in its place", "elemental Ca"]}, "opposite_growth": {"chemical_potentials_from_elements_at_0_K_eV": {"Ca": -4.65}, "in_equilibrium_with": ["the phases into which the crystal would decompose, in its place", "elemental Se", "solid CaSe from the Materials Project"], "adds_to_formation_energy_eV": 4.65}}, "structure": {"cell": {"a": 4.083, "c": 10.008}, "sites": [["Ca", "1a", 0, 0, 0], ["Ca", "2d", "1/3", "2/3", 0.3255], ["Se", "1b", 0, 0, 0.5], ["S", "2d", "1/3", "2/3", 0.8372]], "relaxed_in": "r²SCAN", "starting_structure": "a calculated one from the Open Quantum Materials Database"}, "ground_state": {"method": "r²SCAN", "program": "our DFT code", "energy_above_hull_meV_per_atom": 7, "magnetic_order": "none"}, "notes_on_the_results": {"notes": ["Aligned by the mean electrostatic potential, HSE06's valence-band top lies 0.34 eV below r²SCAN's, and its conduction-band bottom 0.21 eV above r²SCAN's, whose gap is 2.57 eV with the supercell's settings. Unless it is said below, a deep level stays put while those edges move, so its depth changes by that edge's shift.", "The level (+2/+1) is shallow: no deeper state of its electron was found by a search that began in PBEsol, and a hydrogen-like model with a calculated band mass of 0.42 free-electron masses binds it by roughly 0.19 eV. The level (+1/0) is shallow: no deeper state of its electron was found by a search that began in PBEsol, and a hydrogen-like model with a calculated band mass of 0.42 free-electron masses binds it by roughly 0.047 eV.", "At a charge of +2, it has 1 S at 2.55 Å, 3 Se at 2.62 Å and 4 Ca at 2.93 to 2.99 Å.", "These energies put the crystal 7 meV per atom above its competing phases of other formulas, which is within the functional's error, so it is taken as level with them, which narrows the chemical potentials' range or fixes them.", "No run was made at a negative charge, since the search stops where PBEsol shows no level of the defect's own for more electrons, so such a state isn't ruled out.", "With the Fermi level less than 0.49 eV above the valence-band top its energy is below zero, so it would form until it had pushed the Fermi level back."], "on_the_method": {"known_error": "This sort of defect wasn't checked systematically, but donors' levels deeper than 0.1 eV were 0.4 eV from measured ones on average, and anion vacancies' 0.6 eV; formation energies were 0.5 eV off for Schottky and Frenkel pairs, nearly all in halides, and a like calculation of neutral oxygen vacancies was 0.8 eV off."}}, "run_times": {"this_property": ["Our DFT code, r²SCAN single point (6 atoms, 72 k-points): 5 s on 4 vCPUs (Intel Xeon).", "Our DFT code, HSE06 single point (6 atoms, 72 k-points): 17 s on 16 vCPUs (AMD EPYC).", "Our DFT code, r²SCAN single point with band energies (6 atoms, 144 k-points, bands at 4 k-points): 5 s on 4 vCPUs (Intel Xeon).", "Our DFT code, r²SCAN DFPT Γ-point phonons, permittivity and Born charges with their ground state (6 atoms, 72 k-points, further k-points of its own for the field's response): 41 s on 4 vCPUs (Intel Xeon).", "pydefect, finite-size charge corrections, 5 runs: 2 s each on 4 vCPUs (Intel Xeon), summing to 10 s.", "Its runs, timed or not, include those on the perfect crystal, and any on an element, but not those behind its hull of competing phases."]}}